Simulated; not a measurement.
{"formula": "Eu2SiS4", "space_group": "P2_1", "property": "effective masses", "method": {"name": "r²SCAN without spin–orbit coupling or phonons, as the bare bands' conductivity masses, averaged over each edge's carriers at 300 K", "program": "The DFT code and BoltzTraP2 26.3.1", "known_error": "We have no test on magnets or on bands as narrow as its holes', whose masses depend strongly on the functional, and whose real carriers often hop as small polarons."}, "notes": ["A carrier's mass is the harmonic mean over directions.", "The distance to the next band is the least at one k-point, among the states within 0.1 eV of the edge.", "A density-of-states mass is that of one band with both spins which would hold as many carriers.", "Spin–orbit coupling on its heavy atoms can change the masses markedly.", "The moments are held in their order, which a real crystal may have lost at 300 K. Another order, even of nearly the same energy, can halve or double a heavy mass.", "Values are capped at 50 mₑ. A heavier mass is only rough, and the interpolation's noise can make it far too light.", "r²SCAN puts europium's filled 4f states too high, so the holes here may be theirs where a real crystal's aren't.", "Coordinates of k are in the reciprocal axes of the conventional cell.", "The remaining notes are on the crystal's structure and ground state.", "r²SCAN can make the volume of a compound of divalent Eu 5% too small.", "r²SCAN puts europium's filled 4f states too high, so the real gap may be much wider than r²SCAN's.", "r²SCAN can choose the wrong magnetic order, or give one to a crystal that really has none."], "caution": "Some of these results are doubtful; see the notes after them.", "structure": {"cell": {"a": 6.527, "b": 6.669, "c": 8.061, "beta": 108.1}, "sites": [["Eu", "2a", 0.2145, -0.0051, 0.0491], ["Eu", "2a", 0.2698, 0, 0.5689], ["Si", "2a", 0.2257, 0.4685, 0.7993], ["S", "2a", 0.0067, 0.7343, 0.2658], ["S", "2a", 0.0282, 0.7286, 0.7448], ["S", "2a", 0.3961, 0.4415, 0.0687], ["S", "2a", 0.4209, 0.4487, 0.6324]], "relaxed_in": "r²SCAN", "starting_structure": "a calculated one from the Open Quantum Materials Database"}, "values": {"electron_mass_mₑ": 0.71, "electron_masses_by_direction_mₑ": {"at 4° from c": 0.44, "along b": 0.86, "at 4° from the normal to the bc plane": 1.3}, "electron_density_of_states_mass_mₑ": 0.5, "effective_density_of_conduction_states_at_300_K_per_cm3": 9e+18, "conduction_bottom_at": "zone-boundary point k = (0.5, 0, 0)", "distance_to_the_next_conduction_band_of_its_spin_eV": 0.68, "distance_to_the_conduction_bottom_of_the_other_spin_eV": 0.48, "hole_mass_mₑ": "over 50", "hole_masses_by_direction_mₑ": {"along b": "over 50", "along [10−1]": "over 50", "at 13° from [101]": "over 50"}, "hole_density_of_states_mass_mₑ": 26, "effective_density_of_valence_states_at_300_K_per_cm3": 3.3e+21, "valence_top_at": "zone-boundary point k = (0.5, 0, −0.5)", "distance_to_the_next_valence_band_of_its_spin_eV": 0.0, "distance_to_the_valence_top_of_the_other_spin_eV": 2.58}, "ground_state": {"method": "r²SCAN", "program": "dft", "energy_above_hull_meV_per_atom": 0, "magnetic_order": "ferromagnetic"}, "notes_on_the_results": {"notes": ["The valence band comes within 0.02 eV of its top at the zone-boundary point k = (0.5, 0, 0) too.", "Holes, whose edge lies at the zone-boundary point k = (0.5, 0, −0.5): 52 mₑ along b, 220 along [10−1] and 440 at 13° from [101], with a harmonic mean of 120. Their band comes within 0.02 eV of that edge at the zone-boundary point k = (0.5, 0, 0), where the gap counts as direct. Their density-of-states mass, that of one band with both spins which would hold as many carriers as all their valleys do, is 25.8 mₑ. At the edge's own wavevector, the next band of its spin lies 0.04 eV lower. Among the states within 0.1 eV of the edge, that vertical distance falls to zero. The other spin's edge lies about 2.58 eV lower.", "The gap of these bands, 0.36 eV, is well under HSE06's, 2.09, so their edges may be other states than the real ones, or have other shapes."]}, "run_times": {"this_property": ["r²SCAN single point with band energies, 6 runs (14 atoms, 144 k-points, spin-polarised): from 60 s (bands at 53 k-points) to 2.7 min (bands at 320 k-points) on 16 vCPUs (Intel Xeon), summing to 9.8 min.", "BoltzTraP2, band interpolation and Boltzmann transport (14 atoms, 31 bands, 457 irreducible k-points): 34 s on 4 vCPUs (Intel Xeon).", "Together these used 2.6 vCPU-hours."]}}